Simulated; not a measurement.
{"material": "Bi₂Se₃ on SnSe₂", "family": "stacked monolayers of unlike semiconductors", "design": {"first": "SnSe2", "second": "Bi2Se3"}, "what": "The band offsets of one monolayer on another. The barrier for an electron is the second sheet's conduction edge less the first's, and for a hole the first's valence edge less the second's. Where a sheet's two faces are of different elements, the one named last faces the other sheet. A polar sheet's free structure may be given either way up. No sheet's stability was tested. Structures are Cartesian, in Å.", "method": "The programs are VASP 6.6.1 (our patched build r9) and our DFT code, both without spin polarisation. Each free sheet is relaxed in r²SCAN+rVV10 in VASP, within its structure type, after a rough relaxation in PBEsol. Its band edges against the vacuum are from HSE06 in VASP, plus a shift by spin–orbit coupling. Its r²SCAN edges, which are given for comparison, are also VASP's, without the coupling. For SnSe₂, the spin–orbit shift is from r²SCAN in VASP. For Bi₂Se₃, the spin–orbit shift is the difference between HSE06's bands with and without the coupling, in our DFT code. That sheet's bands are then interpolated onto a finer k-mesh, with the help of r²SCAN's bands with the coupling, also from our DFT code. A slightly strained common cell gives the spacing, the binding and the dipole that joining makes, which is added to the offsets. The stack is relaxed in r²SCAN+rVV10 in VASP, with no dipole correction. Its binding and dipole are from single points in r²SCAN+rVV10 in our DFT code, with a dipole correction and without spin–orbit coupling. The common cell stands for a twisted or incommensurate stack, on which the spacing and binding depend. The sheets' mixing of states and screening of each other are left out, as are excitons, and an alloy is one ordered cell. The check against measurements used only VASP, with spin–orbit shifts from r²SCAN, so the steps in our DFT code are untested against measurement.", "check_against_measurements": {"summary": "No barrier for electrons was scored against a measurement in this family. Five between dichalcogenides of Mo, W or Pt were missed by 0.07 eV on average (Baranowski 2017, Li 2021, Catanzaro 2023, Zhao 2024, Zhang 2025). The one that was found for another sheet, from MoS₂ into BN, is converted from two measurements for holes that disagree (Xing 2020, Huberich 2026), and the calculation is 1.3 eV under their mean. The barrier for holes failed its check, mostly through doubtful measurements that it missed by up to 2.8 eV, as from WSe₂ into SnS₂ (Zribi 2019). It was 0.4 to 0.5 eV too small into BN from three dichalcogenides (Ulstrup 2019, Sushko 2020, Magorrian 2022), and 0.4 too large from MoSe₂ into PbI₂ (Xiao 2020). From WS₂ into GaS it is 0.97 eV, against 0.58 for stoichiometric GaS and 0.92 for a sulphur-poor film (Lu 2021). The least change below is a guess from those misses. No binding energy was checked.", "properties": {"barrier for electrons": {"bar": "unchecked", "least_change_taken_as_resolved": "0.6 eV"}}, "failed": {"barrier for holes": "an error in a change of 1.12 eV, against a bar of 0.35 and 1.07 for predicting no change, mostly through three doubtful measurements among nine"}}, "caution": "Some of these results are doubtful; see the notes after them.", "first": {"name": "SnSe2", "formula": "SnSe2", "structure_type": "octahedra, like CdI₂", "edges_against_the_facing_vacuum_eV": {"r2SCAN": {"valence": -6.34, "conduction": -5.214}, "HSE06": {"valence": -6.574, "conduction": -5.08}, "HSE06_with_spin_orbit_shift": {"valence": -6.52, "conduction": -5.068}}, "edges_in_this_cell's_zone": ["Γ", "M"], "gap_eV": 1.452, "least_direct_gap_eV": 1.83, "vacuum_rise_from_far_to_facing_side_eV": -0.0, "before_relaxing": {"symbols": ["Se", "Sn", "Se"], "cell": [[3.7037, 0.0, 0.0], [-1.85185, 3.207498, 0.0], [0.0, 0.0, 16.922763]], "positions": [[-0.0, 2.138332, 7.0], [0.0, 0.0, 8.461381], [1.85185, 1.069166, 9.922763]]}, "relaxed": {"symbols": ["Se", "Sn", "Se"], "cell": [[3.819432, 0.0, 0.0], [-1.909716, 3.307725, 0.0], [0.0, 0.0, 17.158352]], "positions": [[-0.0, 2.20515, 7.0], [-0.0, 0.0, 8.579176], [1.909716, 1.102575, 10.158352]]}}, "second": {"name": "Bi2Se3", "formula": "Bi2Se3", "structure_type": "five planes, like Bi₂Te₃", "edges_against_the_facing_vacuum_eV": {"r2SCAN": {"valence": -6.202, "conduction": -4.97}, "HSE06": {"valence": -6.421, "conduction": -4.964}, "HSE06_with_spin_orbit_shift": {"valence": -6.317, "conduction": -5.525}}, "edges_in_this_cell's_zone": ["0.41 Å⁻¹ from Γ", "Γ"], "gap_eV": 0.792, "least_direct_gap_eV": 1.094, "vacuum_rise_from_far_to_facing_side_eV": -0.0, "before_relaxing": {"symbols": ["Se", "Bi", "Se", "Bi", "Se"], "cell": [[4.23, 0.0, 0.0], [-2.115, 3.663287, 0.0], [0.0, 0.0, 19.64]], "positions": [[0.0, 0.0, 7.0], [0.0, 2.442192, 8.41], [2.115, 1.221096, 9.82], [0.0, 0.0, 11.23], [0.0, 2.442192, 12.64]]}, "relaxed": {"symbols": ["Se", "Bi", "Se", "Bi", "Se"], "cell": [[4.131116, 0.0, 0.0], [-2.065558, 3.577652, 0.0], [0.0, 0.0, 21.00581]], "positions": [[0.0, 0.0, 7.0], [0.0, 2.385101, 8.558279], [2.065558, 1.192551, 10.502905], [-0.0, 0.0, 12.447531], [0.0, 2.385101, 14.00581]]}}, "alignment": "type I, with both carriers lowest in Bi₂Se₃", "barriers_from_first_into_second_eV": {"electron": -0.451, "hole": -0.209}, "stack": {"principal_strains": [[-0.0228, -0.0228], [0.0245, 0.0245]], "spacing_A": 3.457, "rigid_binding_meV_per_A2": 13.09, "rise_of_second_sheet_by_the_dipole_eV": 0.006, "before_relaxing": {"symbols": ["Se", "Sn", "Se", "Se", "Sn", "Se", "Se", "Sn", "Se", "Se", "Sn", "Se", "Se", "Sn", "Se", "Se", "Sn", "Se", "Se", "Sn", "Se", "Se", "Sn", "Se", "Se", "Sn", "Se", "Se", "Bi", "Se", "Bi", "Se", "Se", "Bi", "Se", "Bi", "Se", "Se", "Bi", "Se", "Bi", "Se", "Se", "Bi", "Se", "Bi", "Se", "Se", "Bi", "Se", "Bi", "Se", "Se", "Bi", "Se", "Bi", "Se", "Se", "Bi", "Se", "Bi", "Se"], "cell": [[11.197218, 0.0, 0.0], [-5.598608, 9.697075, 0.0], [0.0, 0.0, 27.440162]], "positions": [[0.0, 2.154906, 7.0], [0.0, 0.0, 8.579176], [1.866203, 1.077453, 10.158352], [-1.866203, 5.387264, 7.0], [-1.866203, 3.232358, 8.579176], [0.0, 4.309811, 10.158352], [-3.732405, 8.619623, 7.0], [-3.732406, 6.464717, 8.579176], [-1.866202, 7.54217, 10.158352], [3.732406, 2.154906, 7.0], [3.732406, 0.0, 8.579176], [5.598609, 1.077453, 10.158352], [1.866203, 5.387264, 7.0], [1.866203, 3.232358, 8.579176], [3.732406, 4.309811, 10.158352], [1e-06, 8.619623, 7.0], [1e-06, 6.464717, 8.579176], [1.866204, 7.54217, 10.158352], [7.464812, 2.154906, 7.0], [7.464812, 0.0, 8.579176], [9.331015, 1.077453, 10.158352], [5.59861, 5.387264, 7.0], [5.598609, 3.232358, 8.579176], [7.464813, 4.309811, 10.158352], [3.732407, 8.619623, 7.0], [3.732407, 6.464717, 8.579176], [5.59861, 7.54217, 10.158352], [8.308013, 2.940593, 20.440162], [6.708411, 1.093531, 18.881883], [5.908609, 3.402358, 16.937257], [8.308013, 2.940593, 14.992631], [6.708411, 1.093531, 13.434352], [5.108808, 5.711186, 20.440162], [3.509206, 3.864124, 18.881883], [2.709404, 6.172951, 16.937257], [5.108808, 5.711186, 14.992631], [3.509206, 3.864124, 13.434352], [4.309007, 1.555296, 20.440162], [-2.889204, 9.40531, 18.881883], [1.909603, 2.017062, 16.937257], [4.309007, 1.555296, 14.992631], [-2.889204, 9.40531, 13.434352], [1.909603, 8.481779, 20.440162], [0.310001, 6.634717, 18.881883], [-0.489801, 8.943544, 16.937257], [1.909603, 8.481779, 14.992631], [0.310001, 6.634717, 13.434352], [1.109802, 4.325889, 20.440162], [-0.489801, 2.478828, 18.881883], [-1.289602, 4.787655, 16.937257], [1.109802, 4.325889, 14.992631], [-0.489801, 2.478828, 13.434352], [0.31, 0.17, 20.440162], [4.309007, 8.020014, 18.881883], [9.107814, 0.631765, 16.937257], [0.31, 0.17, 14.992631], [4.309007, 8.020014, 13.434352], [-2.089403, 7.096482, 20.440162], [7.508212, 5.249421, 18.881883], [6.708411, 7.558248, 16.937257], [-2.089403, 7.096482, 14.992631], [7.508212, 5.249421, 13.434352]]}, "relaxed": {"symbols": ["Se", "Sn", "Se", "Se", "Sn", "Se", "Se", "Sn", "Se", "Se", "Sn", "Se", "Se", "Sn", "Se", "Se", "Sn", "Se", "Se", "Sn", "Se", "Se", "Sn", "Se", "Se", "Sn", "Se", "Se", "Bi", "Se", "Bi", "Se", "Se", "Bi", "Se", "Bi", "Se", "Se", "Bi", "Se", "Bi", "Se", "Se", "Bi", "Se", "Bi", "Se", "Se", "Bi", "Se", "Bi", "Se", "Se", "Bi", "Se", "Bi", "Se", "Se", "Bi", "Se", "Bi", "Se"], "cell": [[11.197218, 0.0, 0.0], [-5.598608, 9.697075, 0.0], [0.0, 0.0, 27.542893]], "positions": [[-0.007107, 2.153477, 7.015366], [0.000171, 0.000485, 8.629034], [1.856824, 1.094381, 10.236716], [-1.865865, 5.388973, 7.020355], [9.332435, 3.228939, 8.624563], [0.002256, 4.313664, 10.239714], [-3.729883, 8.627249, 7.017952], [7.467496, 6.46196, 8.621125], [-1.86858, 7.537327, 10.243096], [3.726304, 2.152237, 7.003997], [3.727582, -0.000736, 8.625315], [5.576051, 1.08071, 10.225132], [1.857163, 5.388858, 7.013038], [1.863971, 3.234931, 8.614623], [3.741306, 4.324835, 10.207716], [0.002285, 8.614997, 7.022543], [0.001048, 6.466168, 8.635428], [1.879211, 7.547959, 10.239014], [7.470357, 2.144142, 7.008125], [7.463155, -0.000435, 8.627663], [9.32562, 1.068692, 10.2422], [5.60431, 5.393428, 7.0], [5.59794, 3.230553, 8.59622], [7.460509, 4.284799, 10.220778], [3.736988, 8.621465, 7.015264], [3.735613, 6.468918, 8.609481], [5.617805, 7.5359, 10.23158], [8.309299, 2.942939, 20.541714], [6.707758, 1.088663, 19.03038], [5.910593, 3.405343, 17.106724], [8.313231, 2.935772, 15.203066], [6.728801, 1.095923, 13.69431], [5.107586, 5.711093, 20.540695], [3.5076, 3.86578, 19.030777], [2.707673, 6.17481, 17.118365], [5.110845, 5.718482, 15.215012], [3.502592, 3.848536, 13.71839], [4.308017, 1.555292, 20.540866], [-2.887309, 9.405078, 19.02978], [1.911227, 2.012497, 17.109543], [4.307043, 1.548358, 15.210948], [-2.885848, 9.396377, 13.678851], [1.909364, 8.484297, 20.54213], [0.307739, 6.635337, 19.026439], [-0.49052, 8.944737, 17.129648], [1.911547, 8.479717, 15.197615], [0.306356, 6.631104, 13.671669], [1.112966, 4.32322, 20.54131], [-0.492653, 2.480268, 19.031906], [-1.287067, 4.787512, 17.125862], [1.100792, 4.32709, 15.202278], [-0.485225, 2.474291, 13.675217], [0.309256, 0.16972, 20.541899], [4.310608, 8.019366, 19.032516], [9.106682, 0.634012, 17.110878], [0.309581, 0.172738, 15.191428], [4.292073, 8.028849, 13.683972], [-2.090385, 7.095227, 20.542893], [7.512085, 5.250718, 19.028778], [6.705473, 7.554977, 17.116635], [-2.085819, 7.099671, 15.198224], [7.50859, 5.271157, 13.698978]]}}, "notes_on_the_results": {"warnings": ["One barrier is too near zero for this method to settle the type of alignment."]}, "run_times": ["HSE06 bands of a free sheet in our DFT code, on 12×12 k-points (5 atoms): 28 s on 16 vCPUs (Intel Xeon).", "HSE06 bands of a free sheet with spin–orbit coupling in our DFT code, on 12×12 k-points (5 atoms): 960 s on 16 vCPUs (Intel Xeon).", "r²SCAN bands of a free sheet with spin–orbit coupling in our DFT code, on 24×24 k-points (5 atoms): 79 s on 16 vCPUs (Intel Xeon).", "single point in r²SCAN+rVV10, in our DFT code, 3 runs (27 to 62 atoms): 20 to 36 s each on 8 vCPUs (AMD EPYC)."]}